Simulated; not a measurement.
{"formula": "BN", "space_group": "F-43m", "property": "band gap under pressure", "method": {"name": "r²SCAN, from cells of slightly less and more volume with the shape and atoms relaxed, at 0 K", "program": "dft", "known_error": "In our tests of r²SCAN on nine mostly stiff crystals without moments, the gap's dE/d ln V was on average 1.0 eV from the measured one and its dE/dP 7 meV per GPa, though a soft crystal's error per GPa can be many times that."}, "notes": ["The remaining notes are on the crystal's structure and ground state.", "The measured crystal that matches it was made under high pressure, and may be only metastable at normal pressure.", "A real form can lie above another if it is made at high pressure or temperature. DFT can also misrank two forms, as r²SCAN puts rutile above anatase, and hcp Co above bcc.", "The gap in r²SCAN is typically 20 to 30% too narrow, by our tests."], "values": {"gap_slope_with_pressure_meV_per_GPa": 3.3, "gap_slope_with_log_volume_eV": -1.3, "least_direct_gap_slope_with_log_volume_eV": -5.01, "hydrostatic_bulk_modulus_GPa": 392}, "measured": ["The measured bulk modulus is 395 GPa, at 295 K, by x-ray diffraction under pressure, on single crystals (Datchi et al., arXiv:cond-mat/0702656, 2007).", "Crystals usually soften as they warm, so a modulus that is measured at room temperature tends to lie below the true one at 0 K.", "Measured: bulk modulus 400 GPa (zinc blende, Brillouin scattering).", "Measured: bulk modulus 387 GPa (zincblende, X-ray diffraction under pressure).", "Measured: bulk modulus 369 GPa (cubic).", "Measured on BN (P63/mmc): pressure slope of the gap -36 meV/GPa (for the indirect gap, from the optical absorption edge)."], "structure": {"cell": {"a": 3.61}, "sites": [["B", "4a", 0, 0, 0], ["N", "4c", 0.25, 0.25, 0.25]], "relaxed_in": "r²SCAN", "starting_structure": "a measured one from the Crystallography Open Database"}, "ground_state": {"method": "r²SCAN", "program": "dft", "energy_above_hull_meV_per_atom": 59, "band_gap_eV": 5.0, "magnetic_order": "none"}, "notes_on_the_results": {"notes": ["With 2% less and more volume (steps of 0.02 in ln V), and the shape and atoms relaxed, the pressure changes by +8.13 and −7.56 GPa, which is a bulk modulus of 392 GPa.", "The r²SCAN gap changes by +26 meV when squeezed and by −26 meV when stretched, so dE/d ln V is −1.30 eV and dE/dP is 3.3 meV per GPa.", "The least direct gap changes by +100 meV when squeezed and by −100 meV when stretched, so its dE/d ln V is −5.01 eV and its dE/dP is 12.8 meV per GPa.", "The remaining notes are on the crystal's structure and ground state.", "The crystal lies 59 meV per atom above another structure of this formula, a measured one (COD 9008997) in space group P6_3/mmc, whose strongest bonds, judged by their lengths, form layers."]}, "run_times": {"this_property": ["r²SCAN relaxation in a fixed cell, 3 runs (2 atoms, 15×15×15 k-mesh, 1 step): 2 to 3 s each on 4 vCPUs, summing to 7 s.", "r²SCAN single point with band energies, 3 runs (2 atoms, 9×9×9 k-mesh): from 1 s (bands at 73 k-points) to 1 s (bands at 69 k-points) on 4 vCPUs (AMD EPYC), summing to 3 s.", "Together these used 40 vCPU-seconds."]}}